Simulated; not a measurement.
{"material": "amorphous Hf₀.₆La₀.₄O₁.₁N₀.₄₇ on GaN", "family": "amorphous insulators on GaN and silicon carbide", "design": {"channel": "GaN", "host": "Hf", "guest": "La", "share": 0.4, "nitrogen": 0.3}, "what": "one cell of amorphous Hf₀.₆La₀.₄O₁.₁N₀.₄₇", "formula": "Hf23La15N17O43", "method": "Quenched from the melt with the learned potential PET-MAD, which also gave the vibrations, and relaxed with its cell in r²SCAN (our DFT code). The gap with vibrations is from one snapshot, so its difference from the gap at rest is noisy. A gap is at Γ. It passes over one filled level for every 20 anions, and up to as many empty ones that are spread over fewer than ten atoms. The optical permittivity is from r²SCAN in VASP.", "check_against_measurements": {"summary": "Barriers for holes were compared with 18 photoemission values from three groups, mostly of simple oxides on GaN. A change of insulator within one group's values was 0.63 eV off, against 1.03 eV for predicting no change, but among the metal oxides alone it was hardly better than predicting no change. Barriers for electrons failed the same check (1.6 eV off, no better than no change), and oxynitrides, the interface's own dipole and the other properties are unchecked.", "properties": {"barrier for holes": {"bar": "missed, with an error in a change of 0.63 eV, where 0.5 was allowed and predicting no change gives 1.03", "least_change_taken_as_resolved": "0.65 eV"}}, "failed": {"barrier for electrons": "an error in a change of 1.63 eV, against a bar of 0.50 and 1.60 for predicting no change"}}, "known_limit": "Against 12 measured cases on GaN and SiC, ten of this method's conduction edges were within about 0.8 eV, as often high as low. MgO's was about 3 eV too low, and that of an oxide of Al and Ti 1.5 eV too high. So a change in the barrier for electrons between insulators was no better than predicting none.", "caveats": ["By our own rule, a cell is partly crystallised if its cations' strongest Bragg peak is over half a perfect crystal's. Glassy ones have 0.15 to 0.4 of it, and some lie between.", "The hybrid's gaps of these glasses can miss those of real films by about 2 eV either way. Silica's is 9.9 eV against a measured 8.9 (Afanas'ev and Stesmans, 2000), and MgO's barriers on GaN are 2.3 eV for holes and 0.1 for electrons, against a measured 1.2 and 2.8 (Supardan and colleagues, 2019)."], "quench_ps": 13.8, "partly_crystallised": false, "density_g_cm3": 8.124, "optical_permittivity_zz": 5.0, "gap_ev": {"r2scan": 3.178, "hse06": 3.987, "dielectric_dependent_pbe0": 4.336, "dielectric_dependent_pbe0_with_vibrations": 4.066}, "cations": {"Hf": {"anions_around": 5.609, "median_bond_angstrom": 2.114}, "La": {"anions_around": 6.667, "median_bond_angstrom": 2.513}}, "largest_force_left_ev_angstrom": 0.035, "structure_from_learned_potential": {"lattice_angstrom": [[11.313, 0.0, 0.0], [0.0, 11.313, 0.0], [0.0, 0.0, 11.313]], "sites_fractional": [["Hf", 0.5281, 0.4244, 0.7593], ["O", 0.9659, 0.3017, 0.6482], ["N", 0.8801, 0.0325, 0.0805], ["La", 0.827, 0.5262, 0.6186], ["Hf", 0.7432, 0.9495, 0.171], ["Hf", 0.2722, 0.3279, 0.2669], ["La", 0.2677, 0.5151, 0.5884], ["Hf", 0.0455, 0.4357, 0.1362], ["O", 0.6655, 0.3697, 0.6496], ["N", 0.4216, 0.3567, 0.6264], ["N", 0.6309, 0.2994, 0.3483], ["Hf", 0.3962, 0.8139, 0.4098], ["N", 0.3876, 0.4041, 0.3837], ["O", 0.1416, 0.7578, 0.6762], ["N", 0.0048, 0.6529, 0.1232], ["La", 0.2983, 0.8916, 0.7294], ["Hf", 0.9071, 0.9965, 0.8836], ["O", 0.3688, 0.0259, 0.0721], ["Hf", 0.5635, 0.9894, 0.5617], ["La", 0.4627, 0.54, 0.2453], ["N", 0.8408, 0.8125, 0.2249], ["O", 0.1215, 0.3054, 0.3629], ["O", 0.4526, 0.8359, 0.5894], ["O", 0.8637, 0.9981, 0.7049], ["La", 0.5784, 0.737, 0.7389], ["Hf", 0.6772, 0.6884, 0.4181], ["O", 0.285, 0.6889, 0.4808], ["O", 0.0727, 0.4595, 0.9655], ["La", 0.5341, 0.0395, 0.9107], ["Hf", 0.765, 0.1863, 0.403], ["Hf", 0.9751, 0.8436, 0.1], ["O", 0.1624, 0.5017, 0.7606], ["La", 0.4582, 0.7547, 0.0337], ["O", 0.9857, 0.8971, 0.5258], ["Hf", 0.7719, 0.4052, 0.2564], ["Hf", 0.3152, 0.0849, 0.4632], ["O", 0.1134, 0.2676, 0.1286], ["Hf", 0.0282, 0.3648, 0.8137], ["O", 0.9052, 0.5055, 0.8076], ["N", 0.2352, 0.687, 0.987], ["Hf", 0.8339, 0.8479, 0.6007], ["O", 0.8607, 0.3937, 0.0871], ["O", 0.079, 0.0116, 0.8274], ["O", 0.69, 0.1205, 0.5499], ["O", 0.3316, 0.0723, 0.8281], ["La", 0.7778, 0.5742, 0.9779], ["Hf", 0.9254, 0.6585, 0.2937], ["O", 0.6848, 0.8539, 0.5078], ["O", 0.8219, 0.3688, 0.4476], ["N", 0.9239, 0.8261, 0.9306], ["O", 0.534, 0.7294, 0.3272], ["O", 0.9434, 0.1608, 0.4527], ["La", 0.5136, 0.1428, 0.2347], ["O", 0.8511, 0.232, 0.2369], ["La", 0.1846, 0.1209, 0.969], ["Hf", 0.1887, 0.675, 0.1629], ["N", 0.4506, 0.3017, 0.8688], ["N", 0.6073, 0.5612, 0.5152], ["O", 0.428, 0.0937, 0.6168], ["O", 0.6404, 0.2163, 0.0695], ["N", 0.2192, 0.496, 0.1839], ["O", 0.4325, 0.572, 0.7642], ["O", 0.0846, 0.7182, 0.3399], ["O", 0.4133, 0.3128, 0.1433], ["O", 0.4417, 0.8482, 0.8594], ["Hf", 0.8244, 0.2078, 0.0382], ["O", 0.6591, 0.4274, 0.8931], ["Hf", 0.339, 0.2239, 0.7243], ["Hf", 0.545, 0.3889, 0.4901], ["O", 0.7409, 0.0998, 0.8968], ["Hf", 0.2824, 0.9619, 0.2073], ["N", 0.3256, 0.7853, 0.2327], ["Hf", 0.1265, 0.7847, 0.4986], ["O", 0.2181, 0.1839, 0.5869], ["O", 0.1914, 0.2744, 0.8216], ["O", 0.858, 0.6962, 0.4763], ["La", 0.0372, 0.124, 0.2644], ["O", 0.7528, 0.5847, 0.2951], ["O", 0.6428, 0.4607, 0.144], ["La", 0.0459, 0.0791, 0.6205], ["O", 0.0473, 0.509, 0.5352], ["N", 0.9366, 0.2244, 0.893], ["O", 0.9524, 0.4705, 0.2937], ["N", 0.2271, 0.9321, 0.4778], ["La", 0.7701, 0.2082, 0.7274], ["N", 0.279, 0.1357, 0.2923], ["N", 0.1194, 0.9518, 0.1428], ["Hf", 0.9975, 0.3593, 0.4689], ["O", 0.4552, 0.5323, 0.0388], ["N", 0.4594, 0.9899, 0.3938], ["Hf", 0.5446, 0.3634, 0.0229], ["O", 0.6312, 0.6958, 0.9323], ["O", 0.7011, 0.0513, 0.3047], ["La", 0.063, 0.6706, 0.8569], ["O", 0.5949, 0.9317, 0.0823], ["O", 0.7945, 0.7168, 0.7066], ["La", 0.2845, 0.4814, 0.9367], ["O", 0.614, 0.9539, 0.7279]]}, "structure_after_r2scan": {"lattice_angstrom": [[11.574, -0.168, 0.002], [-0.168, 10.972, -0.284], [0.002, -0.284, 11.461]], "sites_fractional": [["Hf", 0.5294, 0.4286, 0.768], ["O", 0.9861, 0.3301, 0.6298], ["N", 0.8872, 0.0336, 0.0768], ["La", 0.8134, 0.5131, 0.6215], ["Hf", 0.7406, 0.9515, 0.1606], ["Hf", 0.2672, 0.3194, 0.2629], ["La", 0.2915, 0.5347, 0.6135], ["Hf", 0.0346, 0.4361, 0.135], ["O", 0.6627, 0.3716, 0.6581], ["N", 0.4227, 0.3602, 0.6339], ["N", 0.6392, 0.295, 0.3616], ["Hf", 0.3919, 0.8164, 0.4028], ["N", 0.3938, 0.384, 0.3784], ["O", 0.1907, 0.7353, 0.6771], ["N", 0.0016, 0.6517, 0.1222], ["La", 0.3155, 0.9019, 0.7095], ["Hf", 0.9023, 0.9872, 0.8814], ["O", 0.3601, 0.0237, 0.0643], ["Hf", 0.5615, 0.9973, 0.5541], ["La", 0.4449, 0.5453, 0.2526], ["N", 0.8384, 0.818, 0.2165], ["O", 0.1192, 0.3087, 0.3666], ["O", 0.4646, 0.8335, 0.5793], ["O", 0.8552, 0.9957, 0.7059], ["La", 0.5872, 0.7535, 0.7378], ["Hf", 0.6747, 0.6909, 0.4175], ["O", 0.2949, 0.6714, 0.4579], ["O", 0.0645, 0.4545, 0.9668], ["La", 0.5217, 0.0501, 0.9254], ["Hf", 0.7763, 0.1828, 0.4048], ["Hf", 0.9703, 0.8401, 0.0931], ["O", 0.1707, 0.4957, 0.7687], ["La", 0.4541, 0.7488, 0.0209], ["O", 0.0127, 0.8704, 0.57], ["Hf", 0.7638, 0.4058, 0.2626], ["Hf", 0.309, 0.0827, 0.4629], ["O", 0.1052, 0.2648, 0.1268], ["Hf", 0.0249, 0.3655, 0.8088], ["O", 0.9127, 0.5128, 0.8022], ["N", 0.2393, 0.676, 0.9927], ["Hf", 0.845, 0.8377, 0.5982], ["O", 0.8495, 0.4009, 0.092], ["O", 0.0689, 0.0061, 0.8286], ["O", 0.6923, 0.1246, 0.5451], ["O", 0.329, 0.0766, 0.83], ["La", 0.7935, 0.5912, 0.9645], ["Hf", 0.9224, 0.6707, 0.2907], ["O", 0.6892, 0.8571, 0.5211], ["O", 0.8376, 0.3721, 0.4476], ["N", 0.9194, 0.8123, 0.9254], ["O", 0.5355, 0.7305, 0.3304], ["O", 0.9384, 0.1227, 0.4456], ["La", 0.5173, 0.1557, 0.2453], ["O", 0.8504, 0.2344, 0.2373], ["La", 0.1818, 0.1132, 0.9674], ["Hf", 0.1847, 0.6795, 0.1629], ["N", 0.4458, 0.3064, 0.8715], ["N", 0.6079, 0.5586, 0.5094], ["O", 0.4193, 0.0944, 0.6137], ["O", 0.6375, 0.2155, 0.0716], ["N", 0.2118, 0.4959, 0.1846], ["O", 0.4476, 0.5854, 0.7634], ["O", 0.0809, 0.7365, 0.3356], ["O", 0.3953, 0.3065, 0.1318], ["O", 0.4479, 0.8531, 0.8536], ["Hf", 0.8207, 0.2073, 0.0348], ["O", 0.658, 0.4245, 0.9038], ["Hf", 0.3349, 0.2252, 0.7268], ["Hf", 0.5398, 0.3848, 0.4911], ["O", 0.7371, 0.0805, 0.912], ["Hf", 0.2808, 0.9613, 0.1981], ["N", 0.3296, 0.784, 0.227], ["Hf", 0.1353, 0.7537, 0.5014], ["O", 0.2151, 0.1768, 0.5921], ["O", 0.1826, 0.2667, 0.8242], ["O", 0.8553, 0.6967, 0.4707], ["La", 0.0302, 0.1179, 0.2593], ["O", 0.7551, 0.5908, 0.2906], ["O", 0.6175, 0.4468, 0.1754], ["La", 0.0381, 0.0901, 0.6245], ["O", 0.0742, 0.5592, 0.5215], ["N", 0.919, 0.2264, 0.8797], ["O", 0.9554, 0.4811, 0.2975], ["N", 0.24, 0.9162, 0.4814], ["La", 0.7409, 0.1836, 0.7394], ["N", 0.2649, 0.1288, 0.2928], ["N", 0.121, 0.9379, 0.1363], ["Hf", 0.0127, 0.4009, 0.4604], ["O", 0.4555, 0.5316, 0.0425], ["N", 0.4593, 0.0009, 0.3943], ["Hf", 0.5441, 0.3679, 0.0283], ["O", 0.6376, 0.695, 0.9225], ["O", 0.7005, 0.05, 0.2994], ["La", 0.0878, 0.6748, 0.8505], ["O", 0.588, 0.9291, 0.0856], ["O", 0.7922, 0.7153, 0.7035], ["La", 0.2763, 0.4588, 0.9587], ["O", 0.5981, 0.0034, 0.7287]]}, "run_times": ["r²SCAN and HSE06 on the channel's crystal in our DFT code (4 atoms): 11 s on 16 vCPUs (Intel Xeon).", "melt, quench and vibrations of the glass with PET-MAD, 6 runs (98 atoms): 682 to 764 s each on 4 vCPUs (Intel Xeon).", "r²SCAN relaxation of the glass in our DFT code, 6 runs (98 atoms): 229 to 526 s each on 16 vCPUs (Intel Xeon).", "levels of the glass in our DFT code, once with HSE06 and twice with dielectric-dependent PBE0, 6 runs (98 atoms): 646 to 1,041 s each on 16 vCPUs (Intel Xeon).", "melt and quench of the insulator on the channel with PET-MAD, 10 runs (278 atoms): 1,190 to 1,556 s each on 16 vCPUs (AMD EPYC).", "r²SCAN relaxation of the stack in our DFT code, 10 runs (368 atoms): 629 to 1,324 s each on 16 vCPUs (AMD EPYC, Intel Xeon)."]}